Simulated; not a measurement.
{"series": "Wet etching of InCl₂(H₂O)–AsH₂, with 3 further water molecules", "what_changes": "the etchant", "about": "These values are gathered from the members' own records, and the series may have further members that aren't given here. A pair of members is compared in the methods that have both. The methods disagree on it if two put it in opposite orders, each by more than any stated margin, and it's otherwise too close to tell if one is within that margin. Signs are counted likewise. A percentage is null where the mean size is within the margin. Agreement between methods doesn't show that they're right.", "quantities": [{"quantity": "the free-energy barrier at 25 °C, in kJ/mol, as the largest rise from the separate reactants, their complex or an intermediate", "methods_and_checks": ["Each cluster is a free molecule, whose name gives the bond that breaks after a dash, or as atoms 1 and 2 of its SMILES, and one step's rate isn't a film's etch rate. The functionals' values are def2-TZVPD single points by PySCF 2.15.1, in SMD water unless another continuum is named, on B3LYP-D4's structures, which a learned potential proposed, and with B3LYP-D4's vibrations. Any CCSD(T) is Psi4 1.11's DLPNO, with MP2's correction to the basis limit and ωB97M-V's solvation. The separate reactants are the cluster alone, and the etchant with its waters, each at 1 mol/L but for water, which is pure. Every method's barrier is along the path whose top is the lowest found by ωB97M-V, though it may start from a minimum beside that path, and every method's highest free energy is on that same path, which needn't be the lowest by the other methods. These calculations missed their check against measurements. ωB97M-V's barriers are 13 kJ/mol (17%) off on average for molecules in water, and order 49 of 53 clearly different pairs rightly, but its differences are about as far off as the measured ones are large. Against films' etch rates it's 27 kJ/mol (30%) off for Si, Ge and their compounds, and 44 (54%) too low for metals' oxides. It orders only 24 of 35 clear pairs of films rightly, and wrongly makes nitride faster than silica in dilute HF, and Ge slower than Si in H₂O₂.", "A metal starts with at most four neighbours here, fewer than it has in many solids, and so may react far more easily than its film. Its levels include its uptake of water, which is taken to be fast, so they aren't like for like with a nonmetal's. It can take up only the case's own few waters, which it shares with any second metal, so it may still have too few.", {"for": ["OH⁻", "H₃O⁺ (hydrolysis)"], "about": "Water's own path also runs in such a bath, so a barrier above water's doesn't mean that this etchant slows the step."}, {"for": ["HCl", "HBr"], "about": "The etchant's parts start together, and the cost of bringing them together from a dilute bath is left out."}, {"for": ["H₂O₂, as an oxidant"], "about": "In our oxidations by peroxides, ωB97M-V is on average 14 kJ/mol (about 12% of the barrier) above CCSD(T) at 100 highest saddles whose O–O is over 1.7 Å, by up to 49, but on average level with it at 292 shorter ones. So a barrier with a long O–O is probably too high, and its choice between two mechanisms with unlike O–O lengths is unreliable."}, {"for": ["H₂O₂, as an oxidant", "Br₂, as an oxidant"], "about": "The products' complex is the lowest oxidised form that was found, which may lie further steps beyond the last saddle."}], "members": [{"member": "water", "note": "Hydrolysis.", "ωB97M-V": 92.2, "PBE0-D3(BJ)": 75.3, "r²SCAN-D4": 73.1, "LC-ωPBE-D3(BJ)": 69.8, "ωB97M-V in C-PCM": 99.7}, {"member": "OH⁻", "note": "Hydrolysis.", "ωB97M-V": 114.9, "PBE0-D3(BJ)": 110.9, "r²SCAN-D4": 99.7, "LC-ωPBE-D3(BJ)": 103.1, "ωB97M-V in C-PCM": 116.9}, {"member": "H₃O⁺ (hydrolysis)", "note": "Hydrolysis. Its record lists a doubt.", "ωB97M-V": 72.0, "PBE0-D3(BJ)": 64.8, "r²SCAN-D4": 60.9, "LC-ωPBE-D3(BJ)": 56.6, "ωB97M-V in C-PCM": 78.1}, {"member": "HF", "note": "Binding first. Its record lists a doubt.", "ωB97M-V": 69.1, "PBE0-D3(BJ)": 59.0, "r²SCAN-D4": 55.7, "LC-ωPBE-D3(BJ)": 50.5, "ωB97M-V in C-PCM": 85.7}, {"member": "H₃PO₄", "note": "Binding first.", "ωB97M-V": 68.0, "PBE0-D3(BJ)": 77.5, "r²SCAN-D4": 61.7, "LC-ωPBE-D3(BJ)": 59.5, "ωB97M-V in C-PCM": 65.2}, {"member": "HCl", "note": "Binding first. Its zero leaves out the coming together of Cl⁻ and H₃O⁺ from a dilute bath, whose free energy is +22 kJ/mol by ωB97M-V at 1 mol/L, from three waters round each. Its record lists a doubt.", "ωB97M-V": 51.0, "PBE0-D3(BJ)": 46.5, "r²SCAN-D4": 45.9, "LC-ωPBE-D3(BJ)": 37.4, "ωB97M-V in C-PCM": 56.5}, {"member": "HBr", "note": "Binding first. Its zero leaves out the coming together of Br⁻ and H₃O⁺ from a dilute bath, whose free energy is +25 kJ/mol by ωB97M-V at 1 mol/L, from three waters round each.", "ωB97M-V": 50.8, "PBE0-D3(BJ)": 46.2, "r²SCAN-D4": 45.7, "LC-ωPBE-D3(BJ)": 36.8, "ωB97M-V in C-PCM": 56.0}, {"member": "H₂O₂, as an oxidant", "note": "Oxidation in several steps. Its record lists a doubt.", "ωB97M-V": 116.6, "PBE0-D3(BJ)": 87.3, "LC-ωPBE-D3(BJ)": 130.6, "ωB97M-V in C-PCM": 114.6}, {"member": "Br₂, as an oxidant", "note": "Oxidation in one step. Its record lists a doubt.", "ωB97M-V": 15.7, "PBE0-D3(BJ)": 8.8, "r²SCAN-D4": 13.0, "LC-ωPBE-D3(BJ)": 12.3, "ωB97M-V in C-PCM": 17.4}]}, {"quantity": "the path's highest free energy above the separate reactants at 25 °C, in kJ/mol", "methods_and_checks": ["Each cluster is a free molecule, whose name gives the bond that breaks after a dash, or as atoms 1 and 2 of its SMILES, and one step's rate isn't a film's etch rate. The functionals' values are def2-TZVPD single points by PySCF 2.15.1, in SMD water unless another continuum is named, on B3LYP-D4's structures, which a learned potential proposed, and with B3LYP-D4's vibrations. Any CCSD(T) is Psi4 1.11's DLPNO, with MP2's correction to the basis limit and ωB97M-V's solvation. The separate reactants are the cluster alone, and the etchant with its waters, each at 1 mol/L but for water, which is pure. Every method's barrier is along the path whose top is the lowest found by ωB97M-V, though it may start from a minimum beside that path, and every method's highest free energy is on that same path, which needn't be the lowest by the other methods. These calculations missed their check against measurements. ωB97M-V's barriers are 13 kJ/mol (17%) off on average for molecules in water, and order 49 of 53 clearly different pairs rightly, but its differences are about as far off as the measured ones are large. Against films' etch rates it's 27 kJ/mol (30%) off for Si, Ge and their compounds, and 44 (54%) too low for metals' oxides. It orders only 24 of 35 clear pairs of films rightly, and wrongly makes nitride faster than silica in dilute HF, and Ge slower than Si in H₂O₂.", "A metal starts with at most four neighbours here, fewer than it has in many solids, and so may react far more easily than its film. Its levels include its uptake of water, which is taken to be fast, so they aren't like for like with a nonmetal's. It can take up only the case's own few waters, which it shares with any second metal, so it may still have too few.", {"for": ["OH⁻", "H₃O⁺ (hydrolysis)"], "about": "Water's own path also runs in such a bath, so a barrier above water's doesn't mean that this etchant slows the step."}, {"for": ["HCl", "HBr"], "about": "The etchant's parts start together, and the cost of bringing them together from a dilute bath is left out."}, {"for": ["H₂O₂, as an oxidant"], "about": "In our oxidations by peroxides, ωB97M-V is on average 14 kJ/mol (about 12% of the barrier) above CCSD(T) at 100 highest saddles whose O–O is over 1.7 Å, by up to 49, but on average level with it at 292 shorter ones. So a barrier with a long O–O is probably too high, and its choice between two mechanisms with unlike O–O lengths is unreliable."}, {"for": ["H₂O₂, as an oxidant", "Br₂, as an oxidant"], "about": "The products' complex is the lowest oxidised form that was found, which may lie further steps beyond the last saddle."}], "members": [{"member": "water", "ωB97M-V": 92.2, "PBE0-D3(BJ)": 75.3, "r²SCAN-D4": 73.1, "LC-ωPBE-D3(BJ)": 69.8, "ωB97M-V in C-PCM": 99.7}, {"member": "OH⁻", "ωB97M-V": 73.6, "PBE0-D3(BJ)": 69.9, "r²SCAN-D4": 58.3, "LC-ωPBE-D3(BJ)": 62.4, "ωB97M-V in C-PCM": 57.6}, {"member": "H₃O⁺ (hydrolysis)", "ωB97M-V": 72.0, "PBE0-D3(BJ)": 64.8, "r²SCAN-D4": 60.9, "LC-ωPBE-D3(BJ)": 56.6, "ωB97M-V in C-PCM": 78.1}, {"member": "HF", "ωB97M-V": 69.1, "PBE0-D3(BJ)": 59.0, "r²SCAN-D4": 55.7, "LC-ωPBE-D3(BJ)": 50.5, "ωB97M-V in C-PCM": 85.7}, {"member": "H₃PO₄", "ωB97M-V": 59.4, "PBE0-D3(BJ)": 58.2, "r²SCAN-D4": 44.6, "LC-ωPBE-D3(BJ)": 45.0, "ωB97M-V in C-PCM": 51.6}, {"member": "HCl", "ωB97M-V": 36.5, "PBE0-D3(BJ)": 25.5, "r²SCAN-D4": 31.1, "LC-ωPBE-D3(BJ)": 27.7, "ωB97M-V in C-PCM": 44.7}, {"member": "HBr", "ωB97M-V": 37.9, "PBE0-D3(BJ)": 25.9, "r²SCAN-D4": 30.8, "LC-ωPBE-D3(BJ)": 28.3, "ωB97M-V in C-PCM": 46.7}, {"member": "H₂O₂, as an oxidant", "ωB97M-V": 116.6, "PBE0-D3(BJ)": 87.3, "LC-ωPBE-D3(BJ)": 130.6, "ωB97M-V in C-PCM": 114.6}, {"member": "Br₂, as an oxidant", "ωB97M-V": 15.7, "PBE0-D3(BJ)": 8.8, "r²SCAN-D4": 13.0, "LC-ωPBE-D3(BJ)": 12.3, "ωB97M-V in C-PCM": 17.4}]}, {"quantity": "the free energy of the whole reaction with the neutral reagent, between separate molecules with no explicit water at 25 °C, in kJ/mol", "methods_and_checks": ["Each cluster is a free molecule, whose name gives the bond that breaks after a dash, or as atoms 1 and 2 of its SMILES, and one step's rate isn't a film's etch rate. The functionals' values are def2-TZVPD single points by PySCF 2.15.1, in SMD water unless another continuum is named, on B3LYP-D4's structures, which a learned potential proposed, and with B3LYP-D4's vibrations. Any CCSD(T) is Psi4 1.11's DLPNO, with MP2's correction to the basis limit and ωB97M-V's solvation. The separate reactants are the cluster alone, and the etchant with its waters, each at 1 mol/L but for water, which is pure.", "Against eight measured equilibria, ωB97M-V's net reactions are 28 kJ/mol (109%) too favourable for the four in which HF replaces a borate's OH, and 6 (47%) off on average for the rest.", {"for": ["HF"], "about": "Against the NBS tables (Wagman et al., J. Phys. Chem. Ref. Data 11, Suppl. 2, 1982), ωB97M-V in SMD hydrates a lone HF 14 kJ/mol (43%) too weakly, and a water 4 kJ/mol (16%) too strongly, which by itself makes the side with HF too high."}], "members": [{"member": "water", "ωB97M-V": 50.2, "PBE0-D3(BJ)": 61.7, "r²SCAN-D4": 51.1, "LC-ωPBE-D3(BJ)": 44.6, "CCSD(T)": 49.0, "ωB97M-V in C-PCM": 50.7}, {"member": "HF", "ωB97M-V": 14.4, "PBE0-D3(BJ)": 27.5, "r²SCAN-D4": 14.5, "LC-ωPBE-D3(BJ)": 6.4, "CCSD(T)": 16.5, "ωB97M-V in C-PCM": 18.4}, {"member": "H₃PO₄", "ωB97M-V": 10.5, "PBE0-D3(BJ)": 19.6, "r²SCAN-D4": 11.9, "LC-ωPBE-D3(BJ)": 1.4, "CCSD(T)": 8.5, "ωB97M-V in C-PCM": 9.7}, {"member": "HCl", "ωB97M-V": -31.0, "PBE0-D3(BJ)": -23.3, "r²SCAN-D4": -28.7, "LC-ωPBE-D3(BJ)": -35.2, "CCSD(T)": -31.8, "ωB97M-V in C-PCM": -29.4}, {"member": "HBr", "ωB97M-V": -44.5, "PBE0-D3(BJ)": -38.6, "r²SCAN-D4": -42.3, "LC-ωPBE-D3(BJ)": -48.9, "CCSD(T)": -45.9, "ωB97M-V in C-PCM": -43.4}, {"member": "H₂O₂, as an oxidant", "note": "The form of [OH2]->[In]([Cl])([Cl])[O][AsH2] that is used has OH(As)(In) and OH(In) in place of the named form's O(As)(In) and OH₂(In), since none was found that is clearly lower by ωB97M-V.", "ωB97M-V": -260.7, "PBE0-D3(BJ)": -241.0, "r²SCAN-D4": -247.5, "LC-ωPBE-D3(BJ)": -266.3, "CCSD(T)": -270.3, "ωB97M-V in C-PCM": -243.9}, {"member": "Br₂, as an oxidant", "ωB97M-V": -188.9, "PBE0-D3(BJ)": -181.8, "r²SCAN-D4": -185.4, "LC-ωPBE-D3(BJ)": -194.2, "CCSD(T)": -187.8, "ωB97M-V in C-PCM": -179.5}], "agreement": {"margin": 4.0, "all methods": {"on_each_member's_sign": {"agree": 6, "disagree": 0, "too_close_to_tell": 1}, "on_each_pair's_order": {"agree": 20, "disagree": 0, "too_close_to_tell": 1}}, "PBE0-D3(BJ) against ωB97M-V": {"on_each_member's_sign": {"agree": 7, "disagree": 0}, "on_each_pair's_order": {"agree": 20, "disagree": 0, "too_close_to_tell": 1}, "mean_difference": 10.6, "mean_absolute_difference_as_percent_of_the_mean_size": 12.3, "mean_absolute_difference_in_changes_between_members_as_percent_of_their_mean_size": 4.1}, "r²SCAN-D4 against ωB97M-V": {"on_each_member's_sign": {"agree": 7, "disagree": 0}, "on_each_pair's_order": {"agree": 20, "disagree": 0, "too_close_to_tell": 1}, "mean_difference": 3.37, "mean_absolute_difference_as_percent_of_the_mean_size": 3.9, "mean_absolute_difference_in_changes_between_members_as_percent_of_their_mean_size": 3.3}, "LC-ωPBE-D3(BJ) against ωB97M-V": {"on_each_member's_sign": {"agree": 6, "disagree": 0, "too_close_to_tell": 1}, "on_each_pair's_order": {"agree": 20, "disagree": 0, "too_close_to_tell": 1}, "mean_difference": -6.03, "mean_absolute_difference_as_percent_of_the_mean_size": 7.0, "mean_absolute_difference_in_changes_between_members_as_percent_of_their_mean_size": 1.6}, "CCSD(T) against ωB97M-V": {"on_each_member's_sign": {"agree": 7, "disagree": 0}, "on_each_pair's_order": {"agree": 20, "disagree": 0, "too_close_to_tell": 1}, "mean_difference": -1.69, "mean_absolute_difference_as_percent_of_the_mean_size": 3.0, "mean_absolute_difference_in_changes_between_members_as_percent_of_their_mean_size": 3.0}, "ωB97M-V in C-PCM against ωB97M-V": {"on_each_member's_sign": {"agree": 7, "disagree": 0}, "on_each_pair's_order": {"agree": 20, "disagree": 0, "too_close_to_tell": 1}, "mean_difference": 4.66, "mean_absolute_difference_as_percent_of_the_mean_size": 5.7, "mean_absolute_difference_in_changes_between_members_as_percent_of_their_mean_size": 5.3}}}]}